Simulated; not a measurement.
{"formula": "AlSb", "space_group": "F-43m", "property": "an insulator's gap by GW with its levels iterated, and r²SCAN's screening held", "method": {"name": "evGW₀, starting from the crystal as relaxed in r²SCAN+rVV10", "program": "VASP 6.6.1; our DFT code", "as_run": ["evGW₀, by VASP on top of our DFT code's G₀W₀, on the structure that r²SCAN+rVV10 relaxed in our DFT code, without spin–orbit coupling or phonons. The levels in G are iterated, while the orbitals and the screening stay r²SCAN's."], "by_quantity": ["band gap, least direct gap: evGW₀"], "in_general": "The quasiparticle levels are put back into the Green's function until they reproduce themselves, while the orbitals and the screening stay r²SCAN's. That suits s and p semiconductors, and fails where r²SCAN's bands are poor. Spin–orbit coupling and phonons are left out. On nine simple solids it missed measured gaps, with phonons' effect removed, by 0.1 eV on average and 0.4 at worst. Our DFT code calculates the first step and VASP the further cycles. Our own scripts extrapolate the first step in plane waves and k-points, add the cycles' change, and interpolate onto denser bands."}, "notes": ["evGW₀, by VASP on top of our DFT code's G₀W₀, on the structure that r²SCAN+rVV10 relaxed in our DFT code, without spin–orbit coupling or phonons. The levels in G are iterated, while the orbitals and the screening stay r²SCAN's.", "Convergence: the first step is our DFT code's, extrapolated in its k-mesh and basis. What the cycles add to it is VASP's, on 27 k-points with the screening cut off at 100 eV. The numerical error is about ±0.08 eV, its largest part from the first step's extrapolations.", "Spin–orbit coupling on Sb can narrow the gap by tenths of an eV or more where its p or d states form a band edge, above all a degenerate one."], "values": {"band_gap_by_evGW₀_in_eV": 2.03, "least_direct_gap_by_evGW₀_in_eV": 2.59}, "structure": {"cell": {"a": 6.159}, "sites": [["Al", "4a", 0, 0, 0], ["Sb", "4c", 0.25, 0.25, 0.25]], "relaxed_in": "r²SCAN+rVV10", "starting_structure": "a measured one from the Crystallography Open Database"}, "notes_on_the_results": {"notes": ["Band gap by evGW₀: 2.03 eV, indirect, from Γ to X. The least direct gap is 2.59 eV, at Γ.", "Between the two edge states r²SCAN gives a gap of 1.51 eV, one step of GW from it gives 1.99 and evGW₀ gives 2.03.", "One step keeps only the share Z of the correction, 0.78 at the top and 0.79 at the bottom, and iterating the levels restores part of the rest."], "on_the_method": {"caveats": ["The numerical error is about ±0.08 eV, its largest part from the first step's extrapolations."], "uncertainty_of_the_calculation": {"band gap": "0.08 eV"}}}, "run_times": {"this_calculation": ["Our DFT code, G₀W₀@r²SCAN quasiparticle energies with their ground state, 6 runs (2 atoms): from 2 s (2×2×2 k-mesh, 142 bands, 100 eV screening cutoff) to 3.9 min (2×2×2 k-mesh, 1,965 bands, 600 eV screening cutoff) on 4 vCPUs (Intel Xeon), summing to 8.9 min.", "Our DFT code, r²SCAN+rVV10 single point with band energies, 2 runs (2 atoms, 6×6×6 k-mesh): 2 s (bands at 10 k-points) and 2 s (bands at 3 k-points) on 4 vCPUs (Intel Xeon)."]}}